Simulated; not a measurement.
{"formula": "SrLaCuO4", "space_group": "I4mm", "property": "magnetic ground state among collinear orders", "method": {"name": "r²SCAN", "program": "dft", "known_error": "On insulators without a U in our tests, it told rightly whether a magnet has a net moment or is an antiferromagnet in 124 of 135, missed measured ordered moments by 0.4 μB on average, and gave an order to 9 of 22 that really have none. Its competing phases and elements may have used one too. Put on one zero, their energies agreed within 0.13 meV per atom in nine of ten, but about one magnetic run in fifty ended in another state."}, "notes": ["The moments are spins alone, and a site's is that within a sphere whose radius is about 0.4 of its atom's shortest bond.", "A label such as O1 counts that element's sites, in the structure's order."], "caution": "Some of these results are doubtful; see the notes after them.", "values": {"magnetic_order": "antiferromagnetic", "kind_of_order_is_decided_in_this_method": true, "net_moment_μB_per_formula_unit": 0.0, "site_moments_μB": {"Cu": [0.77, -0.77], "O1": [0.15, -0.15], "O2": [0.14, -0.14]}, "list_of_orders": [{"order": "the ground state's order (spins opposed in all of the Cu–Cu pairs at 3.82 Å and half at 6.84 Å)", "energy_meV_per_magnetic_atom": -141}, {"order": "spins opposed in half of the Cu–Cu pairs at 3.82 Å and half at 6.84 Å (0.4 μB on Cu)", "energy_meV_per_magnetic_atom": -34}, {"order": "spins opposed in none of the Cu–Cu pairs at 3.82 Å and all at 6.84 Å (0.3 μB on Cu)", "energy_meV_per_magnetic_atom": -1.8}, {"order": "parallel spins (0.4 μB on Cu)", "energy_meV_per_magnetic_atom": 0}]}, "structure": {"cell": {"a": 3.841, "c": 12.446}, "sites": [["Sr", "2a", 0, 0, 0], ["La", "2a", 0, 0, 0.279], ["Cu", "2a", 0, 0, 0.6364], ["O", "2a", 0, 0, 0.4691], ["O", "2a", 0, 0, 0.8027], ["O", "4b", 0, 0.5, 0.1441]], "relaxed_in": "r²SCAN", "starting_structure": "a calculated one from the Materials Project"}, "ground_state": {"method": "r²SCAN", "program": "dft", "energy_above_hull_meV_per_atom": 0}, "notes_on_the_results": {"notes": ["By their coarse meshes of k-points, the list's energies can be several meV off.", "Spins are opposed in all of the Cu–Cu pairs at 3.84 Å and in none at 5.43 Å. The spins form alternating (110) layers, 2.7 Å apart. The pairs that O bridges at over 140° are Cu–O–Cu at 3.84 Å (174°), all opposed.", "This is the lowest state found from five collinear starts. The list's distances and energies, per Cu, are from rougher runs with fewer k-points, on the structure relaxed from parallel spins. With the two compared states relaxed and with the full k-points, this state lies 153 meV per Cu below parallel spins. The list leaves out the state without moments, which lies at +19.3. In the list, the states at −34, −1.8 and 0 are metals.", "Without a U, the gap in r²SCAN of a compound with moments on an open d shell can be several times too narrow."]}}